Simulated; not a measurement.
{"formula": "MnTa4Se8", "space_group": "P6_3/mmc", "property": "relaxed structure and formation energy", "method": {"name": "r²SCAN", "program": "dft", "known_error": "On magnetic metals in our tests, it missed measured formation enthalpies by 0.08 eV per atom and volumes by 2% on average. Its competing phases and elements may have used any of our builds. Put on one zero, their energies agreed within 0.13 meV per atom in nine of ten, but about one magnetic run in fifty ended in another state."}, "notes": ["A learned potential took the relaxation's first steps, and DFT finished it. No distortion of lower symmetry was looked for, except any that an order of spins or orbitals brings, so the crystal may be unstable against one.", "The values with spin–orbit coupling rest on a further run, with no atom moved and the spins started along c. All the others leave it out.", "The hull is built from a list of measured and predicted phases of these elements, in the same method. Most of those were relaxed by a learned potential and then loosely by DFT, which in a few left the potential's cell as it was.", "In our tests the cohesive energies of 22 transition metals missed by 0.4 eV per atom on average, and a compound carries its elements' errors in proportion.", "The states at the Fermi level are averaged over about 0.1 eV.", "A label such as Ta1 counts that element's sites, in the structure's order.", "The formation energy is relative to antiferromagnetic δ-Mn (lower in r²SCAN than its usual form), bcc Ta and trigonal Se.", "Our list of phases has no other structure of this formula, so none was compared.", "Without a U, r²SCAN can turn an insulating sulfide or selenide with moments into a metal, as r²SCAN did GaV₄S₈ in our tests, though most such metals had no gap in HSE06 either.", "r²SCAN can give a metal moments that are too large, or that the real one lacks, and can choose the wrong order."], "caution": "Some of these results are doubtful; see the notes after them.", "structure": {"cell": {"a": 6.962, "c": 13.177}, "sites": [["Mn", "2a", 0, 0, 0], ["Ta", "2b", 0, 0, 0.25], ["Ta", "6h", 0.4882, 0.9764, 0.25], ["Se", "4f", "1/3", "2/3", 0.117], ["Se", "12k", 0.1698, 0.3396, 0.6266]], "relaxed_in": "r²SCAN", "before_relaxation": {"source": "a guess, made by putting other elements into another crystal's structure, and relaxing or resizing it with learned potentials", "space_group": "P6_3/mmc", "cell": {"a": 6.958, "c": 13.072}, "sites": [["Mn", "2a", 0, 0, 0], ["Ta", "2b", 0, 0, 0.25], ["Ta", "6h", 0.488, 0.976, 0.25], ["Se", "4f", "1/3", "2/3", 0.1155], ["Se", "12k", 0.1706, 0.3412, 0.6258]]}}, "values": {"formation_energy_eV_per_atom": -0.966, "energy_above_hull_meV_per_atom": 0, "cohesive_energy_eV_per_atom": 5.22, "band_gap_eV": 0.0, "states_at_fermi_level_per_eV_per_atom": 0.24, "unenhanced_sommerfeld_coefficient_mJ_per_K2_per_mol_of_atoms": 0.56, "density_g_per_cm3": 8.47, "volume_Å3_per_atom": 21.27, "magnetic_order": "antiferromagnetic", "kind_of_order_is_decided_in_this_method": false, "net_moment_μB_per_formula_unit": 0.0, "formation_energy_with_spin_orbit_eV_per_atom": -0.962, "band_gap_with_spin_orbit_eV": 0.0, "states_at_fermi_level_with_spin_orbit_per_eV_per_atom": 0.24, "dimensions_of_bonding": 3, "is_polar": false, "nearest_neighbours_Å": {"Ta–Se": 2.56, "Mn–Se": 2.64}, "neighbours": {"Mn": "6 Se at 2.64 Å and 2 Ta at 3.29 Å [MnSe₆ octahedron, angles 84 to 96°]", "Ta1": "6 Se at 2.61 Å, 2 Mn at 3.29 Å and 6 Ta at 3.48 Å [TaSe₆ trigonal prism]", "Ta2": "6 Se (2 at 2.56 and 4 at 2.63 Å) and 4 Ta (2 at 3.23 and 2 at 3.48 Å) [TaSe₆ trigonal prism]", "Se1": "3 Ta at 2.56 Å", "Se2": "3 Ta (1 at 2.61 and 2 at 2.63 Å) and 1 Mn at 2.64 Å"}, "lowest_mixture_of_other_formulas": [{"formula": "Ta7Se12", "space_group": "C2/m", "share_of_atoms": 0.731, "formation_energy_eV_per_atom": -0.907, "structure_is_by_analogy": true}, {"formula": "MnSe", "space_group": "F-43m", "share_of_atoms": 0.154, "formation_energy_eV_per_atom": -0.94, "structure_is_from": "the Materials Project"}, {"formula": "TaSe2", "space_group": "R3m", "share_of_atoms": 0.115, "formation_energy_eV_per_atom": -0.939, "structure_is_from": "the Materials Project"}], "energy_above_that_mixture_meV_per_atom": -50}, "notes_on_the_results": {"notes": ["Through its 6 Se, Mn shares faces with 2 Ta, and corners with 12 Ta. Through its 6 Se, Ta1 shares faces with 2 Mn, and edges with 6 Ta. Through its 6 Se, Ta2 shares edges with 6 Ta, and corners with 4 Mn.", "The MnSe in the mixture lies 40 meV per atom below its usual form, which is in space group Fm-3m (COD 1541251).", "The relaxed crystal is itself among the listed phases, one built by analogy with a form of MnNb₄Se₈.", "The magnetic order is undecided, since the lowest states are too close to rank with confidence."]}, "run_times": {"relaxation_and_ground_state": ["The learned potential PET-OMat, first guess at the structure, which DFT may not use (26 atoms): 12 s on 4 vCPUs (Intel Xeon).", "r²SCAN single point, 2 runs (26 atoms, 32 k-points, spin-polarised): 26 s and 55 s (light settings) on 4 vCPUs (Intel Xeon).", "r²SCAN single point, 15 runs (spin-polarised): from 12 s (26 atoms, 75 k-points, light settings) to 3.9 min (52 atoms, 72 k-points, light settings) on 16 vCPUs, summing to 17 min.", "r²SCAN relaxation, 5 runs (spin-polarised): from 46 s (26 atoms, 81 k-points, 5 steps) to 3.8 min (26 atoms, 96 k-points, 9 steps) on 16 vCPUs (Intel Xeon), summing to 11 min.", "r²SCAN single point with band energies (52 atoms, 96 k-points, bands at 68 k-points, spin-polarised): 5.1 min on 16 vCPUs (Intel Xeon).", "r²SCAN single point with density of states (52 atoms, 45 k-points, 360-point k-mesh for the density of states, spin-polarised): 9.4 min on 16 vCPUs (Intel Xeon).", "r²SCAN+SOC single point with density of states (52 atoms, 45 k-points, 360-point k-mesh for the density of states): 5.6 h on 16 vCPUs (Intel Xeon).", "Together these used 101 vCPU-hours."]}}